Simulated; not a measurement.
{"formula": "Hf2Mo3Si4", "space_group": "P2_1/c", "property": "relaxed structure and formation energy", "method": {"name": "r²SCAN", "program": "dft", "known_error": "On alloys and other crystals with few anions or none in our tests, it missed measured formation enthalpies by 0.05 eV per atom and volumes by 1.5% on average. Its competing phases and elements may have used any of our builds. Put on one zero, their energies agreed within 0.13 meV per atom in nine of ten, but about one magnetic run in fifty ended in another state."}, "notes": ["A learned potential took the relaxation's first steps, and DFT finished it. No distortion of lower symmetry was looked for, except any that an order of spins or orbitals brings, so the crystal may be unstable against one.", "The values with spin–orbit coupling rest on a further run, with no atom moved. All the others leave it out.", "The hull is built from a list of measured and predicted phases of these elements, in the same method. Most of those were relaxed by a learned potential and then loosely by DFT, which in a few left the potential's cell as it was.", "In our tests the cohesive energies of 22 transition metals missed by 0.4 eV per atom on average, and a compound carries its elements' errors in proportion.", "The states at the Fermi level are averaged over about 0.1 eV.", "A label such as Mo1 counts that element's sites, in the structure's order.", "The formation energy is relative to hcp Hf, bcc Mo and diamond Si."], "values": {"formation_energy_eV_per_atom": -0.669, "energy_above_hull_meV_per_atom": 14, "cohesive_energy_eV_per_atom": 6.03, "band_gap_eV": 0.0, "states_at_fermi_level_per_eV_per_atom": 0.58, "unenhanced_sommerfeld_coefficient_mJ_per_K2_per_mol_of_atoms": 1.37, "density_g_per_cm3": 9.08, "volume_Å3_per_atom": 15.38, "magnetic_order": "none", "formation_energy_with_spin_orbit_eV_per_atom": -0.669, "band_gap_with_spin_orbit_eV": 0.0, "states_at_fermi_level_with_spin_orbit_per_eV_per_atom": 0.58, "dimensions_of_bonding": 3, "is_polar": false, "nearest_neighbours_Å": {"Mo–Si": 2.46, "Si–Si": 2.46, "Hf–Si": 2.7}, "neighbours": {"Hf": "7 Si at 2.70 to 2.91 Å, 8 Mo at 3.12 to 3.58 Å and 3 Hf (1 at 3.33 and 2 at 3.44 Å)", "Mo1": "6 Si (2 at 2.57, 2 at 2.62 and 2 at 2.64 Å), 4 Mo (2 at 2.96 and 2 at 2.98 Å) and 4 Hf (2 at 3.13 and 2 at 3.14 Å)", "Mo2": "6 Si at 2.46 to 2.58 Å, 2 Mo at 2.96 and 2.98 Å and 6 Hf at 3.12 to 3.58 Å [2 more Mo at 3.47 Å]", "Si1": "1 Si at 2.46 Å, 5 Mo at 2.52 to 2.62 Å and 3 Hf (1 at 2.70, 1 at 2.76 and 1 at 2.80 Å)", "Si2": "4 Mo at 2.46 to 2.64 Å, 1 Si at 2.49 Å and 4 Hf at 2.70 to 2.91 Å"}, "lowest_mixture_of_other_formulas": [{"formula": "HfMoSi", "space_group": "Pnma", "share_of_atoms": 0.667, "formation_energy_eV_per_atom": -0.74, "structure_is_from": "the Materials Project"}, {"formula": "MoSi2", "space_group": "I4/mmm", "share_of_atoms": 0.333, "formation_energy_eV_per_atom": -0.471, "structure_is_from": "the Materials Project"}], "energy_above_that_mixture_meV_per_atom": -19}, "structure": {"cell": {"a": 6.683, "b": 6.708, "c": 6.54, "beta": 109.23}, "sites": [["Hf", "4e", 0.307, 0.1695, 0.4368], ["Mo", "2a", 0, 0, 0], ["Mo", "4e", 0.2594, 0.6638, 0.2498], ["Si", "4e", 0.0007, 0.6314, 0.869], ["Si", "4e", 0.4158, 0.5413, 0.6386]], "relaxed_in": "r²SCAN", "before_relaxation": {"source": "a calculated one from the Alexandria database", "space_group": "P2_1/c", "cell": {"a": 6.709, "b": 6.745, "c": 6.569, "beta": 109.28}, "sites": [["Hf", "4e", 0.3082, 0.1692, 0.4385], ["Mo", "2a", 0, 0, 0], ["Mo", "4e", 0.2594, 0.6631, 0.2493], ["Si", "4e", 0.0002, 0.632, 0.8683], ["Si", "4e", 0.4152, 0.5413, 0.6392]]}}, "notes_on_the_results": {"notes": ["The crystal lies 14 meV per atom above another structure of this formula, one from the Materials Project in space group Pnma. That structure has a formation energy of −0.684 eV per atom and 15.4 Å³ per atom, and is listed with 36 atoms in its primitive cell. On its own mesh of k-points, that structure's gap is zero in r²SCAN.", "No lower state came from starting with parallel or opposed spins."]}, "run_times": {"relaxation_and_ground_state": ["The learned potential PET-MAD, first guess at the structure, which DFT may not use (18 atoms): 11 s on 4 vCPUs (AMD EPYC).", "r²SCAN single point (18 atoms, 36 k-points, spin-polarised): 46 s on 4 vCPUs (Intel Xeon).", "r²SCAN single point, 12 runs: from 11 s (18 atoms, 126 k-points, light settings) to 58 s (36 atoms, 72 k-points, spin-polarised, light settings) on 16 vCPUs, summing to 5.6 min.", "r²SCAN relaxation (18 atoms, 150 k-points, 6 steps): 42 s on 16 vCPUs (Intel Xeon).", "r²SCAN single point with band energies (18 atoms, 150 k-points, bands at 246 k-points): 47 s on 16 vCPUs (Intel Xeon).", "r²SCAN single point with density of states (18 atoms, 72 k-points, 576-point k-mesh for the density of states): 28 s on 16 vCPUs (Intel Xeon).", "r²SCAN+SOC single point with density of states (18 atoms, 72 k-points, 576-point k-mesh for the density of states): 1.7 min on 16 vCPUs (Intel Xeon).", "Together these used 2.5 vCPU-hours."]}}